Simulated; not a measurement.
{"film": "amorphous In–Ga–Zn oxide (In:Ga:Zn = 1:1:2)", "defect": "an oxygen vacancy", "series": "Oxygen vacancies in amorphous In–Ga–Zn oxide (In:Ga:Zn = 1:1:2), from site to site", "method": "Plane-wave PAW DFT in our DFT code, at the one k-point (¼, ¼, ¼) and at the film's own fixed lattice. r²SCAN found the structures, with the middle of a smooth cutoff at 330 eV in the searches and then at 540 eV. HSE06, DD-PBE0 and HISS are single points at those structures, at 510 eV. DD-PBE0 has 1/ε∞ = 0.28 of exact exchange, by the film's calculated ε∞, and HISS is a double range-separated hybrid. An even number of electrons was relaxed without spin, and then tested for a lower magnetic state in r²SCAN, but in the hybrids only at saddles with a narrow gap. \"HSE06, relaxed\" is no single point, but has each structure converged again in HSE06. At each charge DFT relaxed starting structures about the site, and for a full shell that stayed there a learned potential proposed more. The lowest form at the site was taken, which needn't be the lowest in the cell. Where hops were searched, it then settled, step by step, into any lower minimum that it reaches with its electrons kept, either over less than 0.2 eV or, if that minimum is no hop away, by a way no higher than its lowest hop. Values are for the settled form unless they say otherwise. A vacancy lies at that O site of the perfect film which is left over when all O are matched to those by the least movement, so it can move while trapped electrons stay on some of the same metals. An ionised one often settles at another site, and its main level then includes that move. Annealing, which wasn't done, would let an ionised one find lower sites and the glass close up further about it, and so raise its levels. A formation energy has the Fermi level at the conduction edge, counts O from ½O₂ and H from ½H₂ at rest, and has Kumagai and Oba's correction for a charge's images. A level (q/q′) is the Fermi level at which those charges tie. Levels are counted from the same method's conduction edge in the perfect cell, with its atoms at rest, so a negative one is in the gap and a positive one in the band. That edge is at Γ, from a 2×2×2 mesh. Electrons that spread over more than a quarter of the atoms are the band's, and give no value. Atoms' shares and charges, lengths and harmonic wavenumbers are r²SCAN's. A free energy adds the ideal gas and three modes for each atom that comes or goes, and no other change in the film's vibrations or edges. To see whether the glass itself had relaxed, each full shell's form was undone, with any missing O put back in the best of up to 25 holes. A form one hop away wasn't, and may include such a gain. It's the end of one of the lowest few hops, and others may end lower. In, Ga and Zn count as bonded to O within 2.65, 2.35 and 2.5 Å, and to H within 2.45, 2.2 and 2.25. A bond to O is broken or made if it passes that by 0.15 Å on both sides. Coordinates are in Å from the O, the vacant site, the H or the middle of two H.", "film's_making": "The film is modelled by 8 cubic, periodic and stoichiometric cells of 162 atoms, with no surface and no hydrogen of their own. A learned potential cooled each from a melt, at 30 K/ps from 1,900 to 700 K, at no pressure. Most compositions were cooled more slowly, but those like this one then tend to crystallise. r²SCAN relaxed the cells to zero pressure, though a cube keeps a shear stress of about 1 GPa, and aged them: it put a vacancy (neutral, and +2) or a proton at each O, or a hydride beside each metal atom, relaxed, undid that and relaxed again, and kept any form that was over 0.04 eV lower with no O–O or metal–metal bond. A wider search can still find lower ones. A sputtered or ALD film isn't made so, and its structure may differ.", "known_errors": "At 34 sites r²SCAN's search was repeated with twice the effort and another seed. Of their 60 forms, 49 kept their energy within 0.05 eV. Seven came out lower, by up to 0.4 eV (about 30% of r²SCAN's gap), and four higher, by up to 0.75. Forms in five compositions were relaxed again in cells eight times as large, in r²SCAN at the lower cutoff and with no new search. Some bare vacancies then gave their electrons to the band, and fell by 0.4 to 1.5 eV (30% of r²SCAN's gap or more), so the small cell can hold forms that a film wouldn't. They were all three neutral ones whose filled level lay within 0.3 eV of the conduction edge, three of 13 from there to 0.7, and seven of nine at +1 within 0.6, but none of 13 deeper forms. With electrons kept at the defect, 39 levels moved by 0.05 eV (root mean square; 4% of that gap), and 81 formation energies by 0.06, but 20 others, in which more than five atoms move over 0.5 Å, by 0.18 (15%). At the same structures, 16 r²SCAN levels differed in VASP by 0.04 eV, and 40 formation energies by 0.07 (root mean squares; 3 and 5% of the gap). From each method's conduction edge, 29 levels lay on average 0.57 eV higher in r²SCAN than in the RPA with G₀W₀'s edge, and 0.40 higher in HSE06 (19 and 14% of G₀W₀'s gap). DD-PBE0's and HISS's differed from the RPA's by 2 and 5% of it (root mean squares), though their gaps are 17% wider. Where the ionised vacancy barely stays at its site, how far it settles depends on the search. ", "lab_check": "We found no measured thermodynamic level or formation energy of this defect in an amorphous film, so those and their trends with composition are unchecked. In crystalline ZnO, each method makes the vacancy deep, with no stable +1 charge, as is observed. Its filled level's depth there was 32% (1.0 eV) less than its absorption peak's energy in HSE06, which misses our bar of 0.8 eV, and 9 to 11% less in DD-PBE0 and HISS. With no bar set, 53 neutral vacancies' filled levels in amorphous InGaZnO₄ were compared with the mean optical depths of states in two sorts of transistor, which were put down to vacancies only by comparison with DFT. On average HSE06's were 17 and 31% too shallow, DD-PBE0's 36 and 13% too deep, and HISS's within 15%. HSE06's gap of amorphous InGaZnO₄ is 21% under measured ones, and DD-PBE0's and HISS's are 8 to 9% over.", "cell": {"atoms": "In18 Ga18 Zn36 O90", "side_Å": 12.83, "film's_density_g/cm³": 5.67}, "site": "cell 5, site 118 (InGaZn), an O that was chosen at random, apart from its cell's others", "that_O_in_the_perfect_film": {"its_metals_(and_how_many_O_each_has)": "Ga at 1.78 Å (4 O), In at 2.05 Å (5 O), Zn at 2.10 Å (5 O)", "Bader_charge_e": -1.28, "electron's_potential_energy_over_the_mean_at_O_eV": 0.52, "atoms_within_3.5_Å_xyz": "O 0.00 0.00 0.00; Ga -0.54 1.69 -0.15; In -0.24 -1.81 -0.94; Zn -1.46 -0.38 1.47; O 1.00 -2.46 0.65; O -2.13 -1.78 0.18; O -1.21 2.04 1.56; O -2.30 1.50 -0.91; O -0.35 -0.48 3.06; O 2.31 1.66 1.28; O -1.46 -1.15 -2.56; Zn -2.80 -0.42 -1.45; Zn 1.07 -1.78 2.48; O 0.44 3.22 -0.43"}, "cell's_gap_eV": {"r²SCAN": 1.43, "HSE06": 2.56, "DD-PBE0": 3.55, "HISS": 3.47, "HSE06, relaxed": 2.6}, "calculated_static_permittivity_in_the_correction": 11.5, "charges": [{"charge": "+2", "starting_structures": "26, of which 3 went to another place or bonding", "film's_change": {"furthest_move": "O by 1.24 Å", "move_over_0.5_Å": "2 O, 1 Zn and 1 Ga", "bonds_broken": "1 In–O", "bonds_made": "1 Ga–O and 1 Zn–O"}, "atoms_within_3.5_Å_xyz": "O -0.49 1.06 1.38; In -0.28 -1.95 -0.90; Ga -0.88 2.14 0.05; Zn -1.63 -0.50 1.72; O 1.10 -2.14 0.58; O -2.08 -1.67 0.23; O -2.36 1.48 -0.87; O -1.34 -1.08 -2.46; O 2.39 1.62 1.26; Zn -2.81 -0.39 -1.47; O 0.51 3.22 -0.46; Zn 1.02 -1.86 2.56; O -0.44 -0.72 3.23", "formation_energy_eV": {"r²SCAN": 3.7, "HSE06": 3.94, "DD-PBE0": 4.82, "HISS": 5.0, "HSE06, relaxed": 3.99}, "of_which_the_images'_correction_in_r²SCAN_eV": 0.49, "a_lower_form_one_hop_away": {"hop": "the vacancy moves", "barrier_in_r²SCAN_eV": 0.28, "formation_energy_eV": {"r²SCAN": 3.17, "HSE06": 3.43, "DD-PBE0": 4.33, "HISS": 4.53, "HSE06, relaxed": 3.47}}}, {"charge": "+1", "starting_structures": "3, of which 1 gave electrons to the conduction band", "trapped_electrons": {"of_the_highest_filled_level": "Ga with 3 O has 31% (and gains 0.48 e), In with 4 O has 11% (and gains 0.20 e)", "closest_of_those_metals": "Ga–In at 3.36 Å, against 3.60 in the perfect film"}, "film's_change": {"furthest_move": "O by 0.51 Å", "move_over_0.5_Å": "1 O"}, "trapped_electrons'_Kohn–Sham_level_eV": {"r²SCAN": -1.14, "HSE06": -1.76, "DD-PBE0": -2.66, "HISS": -2.37, "HSE06, relaxed": -1.71}, "formation_energy_eV": {"r²SCAN": 3.57, "HSE06": 3.71, "DD-PBE0": 4.2, "HISS": 4.49, "HSE06, relaxed": 3.73}, "of_which_the_images'_correction_in_r²SCAN_eV": 0.14}, {"charge": "0", "starting_structures": "32, of which 5 gave electrons to the conduction band", "trapped_electrons": {"of_the_highest_filled_level": "Ga with 3 O has 25% (and gains 0.72 e), In with 4 O has 15% (and gains 0.43 e)", "closest_of_those_metals": "Ga–In at 2.86 Å, against 3.60 in the perfect film"}, "film's_change": {"furthest_move": "O by 0.51 Å", "move_over_0.5_Å": "1 O"}, "atoms_within_3.5_Å_xyz": "Ga -0.33 1.31 -0.34; In -0.13 -1.48 -0.95; O -1.01 1.60 1.42; Zn -1.63 -0.41 1.67; O 1.13 -2.17 0.62; O -2.03 -1.68 0.24; O -2.26 1.43 -0.93; O 2.29 1.58 1.25; O 0.46 3.05 -0.47; O -0.36 -0.55 3.10; Zn -2.85 -0.45 -1.45; O -1.55 -1.19 -2.58; Zn 1.09 -1.79 2.52", "trapped_electrons'_Kohn–Sham_level_eV": {"r²SCAN": -0.95, "HSE06": -1.59, "DD-PBE0": -2.48, "HISS": -2.13, "HSE06, relaxed": -1.65}, "formation_energy_eV": {"r²SCAN": 2.98, "HSE06": 2.82, "DD-PBE0": 2.91, "HISS": 3.28, "HSE06, relaxed": 2.82}}], "level_(+2/0)_from_the_conduction_edge_eV": {"r²SCAN": -0.36, "HSE06": -0.56, "DD-PBE0": -0.96, "HISS": -0.86, "HSE06, relaxed": -0.58}, "that_level_with_the_lower_forms_one_hop_away_eV": {"r²SCAN": -0.1, "HSE06": -0.3, "DD-PBE0": -0.71, "HISS": -0.62, "HSE06, relaxed": -0.32}, "stable_charge_at_the_conduction_edge,_before_any_hop": {"r²SCAN": "0", "HSE06": "0", "DD-PBE0": "0", "HISS": "0", "HSE06, relaxed": "0"}, "those_methods_agree_on_it": true, "levels_with_every_charge_at_the_chosen_site_eV": {"(+2/+1)": {"r²SCAN": -0.12, "HSE06": -0.23, "DD-PBE0": -0.62, "HISS": -0.5, "HSE06, relaxed": -0.26}, "(+1/0)": {"r²SCAN": -0.6, "HSE06": -0.89, "DD-PBE0": -1.3, "HISS": -1.21, "HSE06, relaxed": -0.91}}, "correlation_energy_U_there,_the_second_electron's_level_less_the_first's_eV": {"r²SCAN": -0.47, "HSE06": -0.65, "DD-PBE0": -0.67, "HISS": -0.7, "HSE06, relaxed": -0.65}, "note_on_the_runs": "A run of rough relaxations has up to four, with the time of all and the steps of the longest.", "run_times": ["rough r²SCAN relaxations of a search, in our DFT code, 28 runs (161 to 162 atoms): 54 to 467 s each on 8 vCPUs (AMD EPYC, Intel Xeon).", "relaxations with a learned potential, and not DFT, 2 runs (161 atoms): 5 to 7 s each on one shared H100.", "r²SCAN relaxation and single point, in our DFT code, 5 runs (161 to 162 atoms): 165 to 430 s each on 8 vCPUs (AMD EPYC).", "single points in HSE06, DD-PBE0, HISS, with the search for lower states, in our DFT code, 4 runs (161 to 162 atoms): 36 to 142 s each on one H200.", "HSE06 relaxation and single point, in our DFT code (161 atoms): 20 s on one H100.", "HSE06 relaxation and single point, in our DFT code, 3 runs (161 to 162 atoms): 21 to 61 s each on one H200.", "the molecule O₂ in each method, in our DFT code (2 atoms): 54 s on one H200.", "r²SCAN force constants by finite differences, in our DFT code (162 atoms): 222 s on 8 vCPUs (AMD EPYC).", "single points in r²SCAN, HSE06, DD-PBE0, HISS, with the search for lower states, in our DFT code (162 atoms): 134 s on one H200.", "single points in HSE06, with the search for lower states, in our DFT code (162 atoms): 33 s on one H200."]}